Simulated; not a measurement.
{"formula": "In8SbAs7", "space_group": "F-43m", "property": "optical response and colour of a metal", "method": {"name": "r²SCAN+rVV10", "program": "dft", "known_error": "In our tests on 21 metals, its reflectance near 633 nm missed the measured one by 4 percentage points in the median, but by 19 to 28 in copper, TiN and AuAl₂, and in an earlier test by 38 in VN."}, "notes": ["The spectrum is that of independent particles, without local fields or spin–orbit coupling. The free electrons' damping isn't calculated, but taken as 0.1 eV. The transitions between bands are smeared by 0.1 eV, and their lifetimes, which would smooth peaks and dips, are left out.", "A reflectance is a flat surface's at normal incidence, and the colour is that of its mirror reflection in daylight. They and ε are means over polarisations. The film is free-standing and has that mean ε, and the sunlight is AM1.5G. The sphere is far smaller than the wavelength, and a value for a range is a mean over photon energy. The dip is the lowest clear local minimum from 390 to 750 nm, and its place is only rough."], "caution": "Some of these results are doubtful; see the notes after them.", "structure": {"cell": {"a": 12.278}, "sites": [["In", "16e", 0.1295, 0.1295, 0.1295], ["In", "16e", 0.6247, 0.6247, 0.6247], ["Sb", "4a", 0, 0, 0], ["As", "4b", 0.5, 0.5, 0.5], ["As", "24g", 0.5005, 0.25, 0.25]], "relaxed_in": "r²SCAN+rVV10", "starting_structure": "an ordered model of a disordered alloy, made by putting other elements into a structure from the Materials Project or the Crystallography Open Database and relaxing it with the learned potential PET-OMat"}, "values": {"unscreened_plasma_energy_of_free_electrons_eV": null, "lowest_plasmon_eV": null, "interband_onset_eV": null, "reflectance_percent": {"450 nm": 36, "550 nm": 40, "633 nm": 41, "650 nm": 39}, "permittivity_at_633_nm": {"ε1": 18, "ε2": 7.7}, "dip_in_reflectance": {"wavelength_nm": 420, "reflectance_percent": 35}, "interband_ε2": {"0.5 eV": 2.5, "0.75 eV": 2.3, "1 eV": 2.3, "1.25 eV": 2.6, "1.5 eV": 3.2, "2 eV": 9.0, "3 eV": 9.2, "5 eV": 9.6}, "colour_CIELAB": {"L*": 70, "a*": -1, "b*": 5, "C*": 5}, "sunlight_absorbed_by_an_opaque_piece_percent": 64, "daylight_through_a_10_nm_film_percent": 33, "absorption_of_a_small_sphere_in_water_um2_per_um3": {"400 to 700 nm": 8.3, "700 to 1350 nm": 1.4}, "mean_interband_ε2_from_800_to_2500_nm": 2.6}, "ground_state": {"method": "r²SCAN+rVV10", "program": "dft", "energy_above_hull_meV_per_atom": 12, "magnetic_order": "none"}, "notes_on_the_results": {"notes": ["In this method it is a semimetal, whose few free carriers depend on how the Fermi level is smeared. Their plasma energy comes out about 0.2 eV, which is too rough to count as a value, and the plasmon gets none either.", "Up to 8 eV, the mean ε₂ of the transitions between bands has local peaks of 12 at 2.3 eV and 26 at 4.2 eV. It is already over 1 at 0.3 eV, the lowest energy that is looked at, so no onset is given.", "The absorption of a small sphere of it in water has no strong, clear peak between 0.5 and 5 eV, but rises to 55 μm² per μm³ by 5 eV. The sphere's plasmon needs ε₁ near −3.5 and a small ε₂.", "The remaining notes are on the crystal's structure and ground state.", "The ground state's bands, in r²SCAN+rVV10, touch or overlap only slightly, and that functional can close a real gap."]}, "run_times": {"this_property": ["r²SCAN+rVV10 single point with independent-particle optics (16 atoms, 5×5×5 k-mesh, 125 empty bands): 32 min on 4 vCPUs (AMD EPYC)."]}}